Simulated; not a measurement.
{"film": "amorphous In–Ga–Zn oxide (In:Ga:Zn = 1:4:1)", "defect": "one added H", "method": "Plane-wave PAW DFT in VASP 6.6.1, with the potentials In_d, Ga_d_GW, Zn, O and H, at 450 eV, in a periodic amorphous cell of about 72 metal atoms, made self-consistent at the one k-point (¼, ¼, ¼). Each run begins with a rough one in PBEsol, which in a charged cell gives a BRMIX warning, as it starts from neutral atoms. Every run is a single point at a structure that r²SCAN relaxed in our DFT code, in a cell that a learned potential had quenched. A defect's structure is a minimum from a search about one site. It needn't be the lowest there, nor its charge the stable one. The cell has one defect for about 100 O, and a uniform background cancels any charge. Its O are matched to the perfect film's by the least movement, which also names any vacant site, and a distance from the defect is from the nearest of that site and its H. The O K edge is the absorption of X-rays by one O's 1s electron, in the dipole approximation, as the mean of three polarisations. The cell is made self-consistent, without spin, with a whole 1s electron or half of one taken from that O and from the cell, in the meta-GGA r²SCAN or LAK. With that density held, the empty levels are found at four special k-points. A line's energy is its level, plus the cost in total energy of the whole hole in the same functional, plus one constant for each method, which puts crystalline ZnO's highest peak at 537.6 eV, the median of seven published spectra, which span 1.1 eV. Lines are Gaussians, 1 eV wide at half height, and there are no vibrations or excitations of a second electron. Everything is for 528 to 548 eV. The edge is where the cross-section first reaches 0.25 Mb, the mean energy is weighted by it, and a peak is a maximum that stands out by 3% of the highest. An initial-state shift is the depth of r²SCAN's 1s level with no hole, less the mean in the perfect cell. For that, the levels of the half of the atoms that lie furthest from the defect are aligned with the perfect cell's. The O is the hydroxyl's, or at a vacancy the one within 4 Å whose level the vacancy changes most, up or down. It's compared with the O at the same site of the perfect film. A film's spectrum would be the mean over all its O. The initial-state shifts aren't corrected for the charged defect's periodic images or background. In, Ga and Zn count as bonded to O within 2.65, 2.35 and 2.5 Å, and to H within 2.45, 2.2 and 2.25, and H to O within 1.3.", "film's_making": "The film is modelled by 8 cubic, periodic and stoichiometric cells of 174 atoms, with no surface and no hydrogen of their own. A learned potential cooled each from a melt, at 10 K/ps from 1,900 to 700 K, at no pressure. r²SCAN relaxed the cells to zero pressure, though a cube keeps a shear stress of about 1 GPa, and aged them: it put a vacancy (neutral, and +2) or a proton at each O, or a hydride beside each metal atom, relaxed, undid that and relaxed again, and kept any form that was over 0.04 eV lower with no O–O or metal–metal bond. A wider search can still find lower ones. A sputtered or ALD film isn't made so, and its structure may differ.", "known_errors": "At three sites in r²SCAN with a whole hole, a 3×3×3 mesh in place of the four k-points changed the cross-section by 1% on average, and moved the edge and peaks by at most 0.1 eV, though a faint peak can come or go. No larger cell was tried, and no second code has repeated a spectrum.", "lab_check": "Six measured peaks of crystalline β-Ga₂O₃, In₂O₃ and Mg(OH)₂ were compared with our nearest ones. On the scale that we had fixed beforehand, from the highest peaks of ZnO and MgO, r²SCAN's with a whole hole were 1.0 eV off on average, or 30% of the peaks' spacing, which misses our bar of 15%. That matched different peaks of MgO, so after seeing the spectra we set the scale here on ZnO alone. On it the miss is 0.5 eV (15%) with a whole hole in either functional, which is no fresh test. Half a hole does as well on the oxides, but gives no separate first peak in the hydroxide. The heights weren't checked, and we found no measured spectrum of a film like these or of a defect.", "series": "O K edges: added H atoms in amorphous In–Ga–Zn oxide (In:Ga:Zn = 1:4:1)", "cell": {"name": "cell 5, site 136", "atoms_with_no_defect": "In12 Ga48 Zn12 O102", "side_Å": 12.86, "film's_density_g/cm³": 5.53}, "charge": "+1", "hydrogen_is": "a hydroxyl", "atoms_within_4_Å_of_the_defect_or_described_below,_by_their_numbers_in_this_cell,_xyz_in_Å": "H 174: 0.00 0.00 0.00; O 153: -0.71 -0.61 -0.37; O 148: 1.23 0.88 0.39; Ga 27: -2.18 -0.25 0.66; Ga 40: 2.32 -0.24 -0.52; Zn 66: 0.00 0.61 -2.43; O 75: 1.35 -0.85 -2.00; Zn 65: -0.10 -2.24 -1.39; O 74: 2.38 -1.64 0.68; O 111: -1.23 2.12 -1.79; O 136: -2.52 1.53 0.80; Ga 54: 1.49 2.63 0.71; O 80: -1.84 -0.63 2.47; Zn 68: 2.06 -0.63 2.45; O 109: 0.99 0.55 3.48; Ga 14: -0.81 0.43 3.61; Ga 41: -2.57 2.66 -0.66; O 112: -3.54 -1.33 0.03; O 137: 0.02 3.73 0.76; O 84: 0.99 2.19 -3.13", "O": "atom 153", "is": "a hydroxyl's O", "neighbours_(and_how_many_O_each_metal_has)": "Ga at 1.83 Å (4 O), Zn at 2.01 Å (5 O); H at 1.008 Å", "from_the_defect_Å": 1.01, "in_the_perfect_film": "Ga at 1.78 Å (4 O), Zn at 1.91 Å (5 O), Zn at 2.02 Å (5 O)", "moved_from_there_Å": 0.3, "initial-state_shift_in_r²SCAN_eV": 0.86, "of_which_the_change_from_the_perfect_film_eV": 1.54, "absorption_in_the_perfect_film": {"cross-section_in_Mb_at_every_0.5_eV_from_528_eV": {"r²SCAN, whole hole": "0.00 0.00 0.00 0.00 0.00 0.01 0.05 0.12 0.24 0.38 0.52 0.65 0.90 1.19 1.25 1.11 0.93 0.71 0.62 0.62 0.61 0.57 0.50 0.44 0.44 0.52 0.55 0.48 0.38 0.34 0.38 0.41 0.44 0.44 0.41 0.40 0.42 0.45 0.49 0.48 0.43", "r²SCAN, half a hole": "0.00 0.00 0.00 0.00 0.01 0.03 0.06 0.11 0.20 0.30 0.40 0.51 0.71 1.00 1.23 1.38 1.18 0.94 0.82 0.82 0.80 0.74 0.65 0.57 0.59 0.67 0.68 0.56 0.45 0.44 0.46 0.49 0.52 0.50 0.47 0.46 0.47 0.53 0.57 0.52 0.48", "LAK, whole hole": "0.00 0.00 0.00 0.00 0.00 0.02 0.07 0.15 0.26 0.40 0.54 0.70 0.99 1.21 1.15 1.01 0.87 0.69 0.61 0.60 0.58 0.53 0.47 0.42 0.42 0.50 0.53 0.46 0.36 0.33 0.36 0.39 0.42 0.42 0.40 0.40 0.41 0.44 0.47 0.46 0.41"}, "peaks_in_eV_(and_Mb)": {"r²SCAN, whole hole": "534.8 (1.26), 540.9 (0.56), 544.3 (0.44), 547.2 (0.49)", "r²SCAN, half a hole": "535.5 (1.38), 540.8 (0.69), 544.0 (0.52), 546.9 (0.57)", "LAK, whole hole": "534.6 (1.22), 540.8 (0.53), 547.1 (0.47)"}, "edge_eV": {"r²SCAN, whole hole": 532.05, "r²SCAN, half a hole": 532.25, "LAK, whole hole": 531.96}, "mean_energy_eV": {"r²SCAN, whole hole": 538.84, "r²SCAN, half a hole": 539.16, "LAK, whole hole": 538.73}}, "absorption_with_the_defect": {"cross-section_in_Mb_at_every_0.5_eV_from_528_eV": {"r²SCAN, whole hole": "0.00 0.00 0.00 0.00 0.00 0.00 0.00 0.00 0.00 0.01 0.04 0.10 0.23 0.43 0.61 0.77 1.03 1.21 1.22 1.07 0.93 0.90 1.02 1.22 1.17 0.93 0.79 0.71 0.62 0.59 0.54 0.45 0.38 0.37 0.43 0.44 0.42 0.36 0.32 0.32 0.31", "r²SCAN, half a hole": "0.00 0.00 0.00 0.00 0.00 0.00 0.00 0.00 0.01 0.02 0.05 0.10 0.19 0.30 0.42 0.58 0.77 0.98 1.18 1.21 0.94 0.76 0.73 0.83 0.97 1.07 1.13 1.17 1.19 1.05 0.85 0.69 0.58 0.60 0.64 0.63 0.54 0.46 0.42 0.40 0.37", "LAK, whole hole": "0.00 0.00 0.00 0.00 0.00 0.00 0.00 0.00 0.00 0.01 0.04 0.10 0.22 0.41 0.61 0.80 1.08 1.23 1.17 1.03 0.92 0.87 0.96 1.17 1.15 0.91 0.77 0.70 0.61 0.56 0.53 0.45 0.38 0.37 0.42 0.43 0.41 0.35 0.32 0.31 0.30"}, "peaks_in_eV_(and_Mb)": {"r²SCAN, whole hole": "536.7 (1.24), 539.7 (1.24), 545.4 (0.45)", "r²SCAN, half a hole": "537.3 (1.24), 541.8 (1.19), 545.1 (0.65)", "LAK, whole hole": "536.6 (1.23), 539.7 (1.21), 545.3 (0.43)"}, "edge_eV": {"r²SCAN, whole hole": 534.06, "r²SCAN, half a hole": 534.27, "LAK, whole hole": 534.09}, "mean_energy_eV": {"r²SCAN, whole hole": 539.8, "r²SCAN, half a hole": 540.59, "LAK, whole hole": 539.78}}, "change_from_the_perfect_film_eV": {"edge": {"r²SCAN, whole hole": 2.01, "r²SCAN, half a hole": 2.01, "LAK, whole hole": 2.13}, "mean energy": {"r²SCAN, whole hole": 0.97, "r²SCAN, half a hole": 1.44, "LAK, whole hole": 1.04}}, "run_times": ["r²SCAN ground state, with core levels and field gradients, in VASP, 2 runs (174 to 175 atoms): 490 to 559 s each on 16 vCPUs (Intel Xeon).", "r²SCAN single point with a core hole, and its absorption at that density, in VASP, 2 runs (174 to 175 atoms): 2,307 to 2,857 s each on 16 vCPUs (AMD EPYC).", "r²SCAN single point with half a core hole, and its absorption at that density, in VASP, 2 runs (174 to 175 atoms): 1,854 to 2,111 s each on 16 vCPUs (AMD EPYC, Intel Xeon).", "LAK single point with a core hole, and its absorption at that density, in VASP, 2 runs (174 to 175 atoms): 2,054 to 2,690 s each on 16 vCPUs (AMD EPYC, Intel Xeon).", "LAK ground state, with core levels and field gradients, in VASP, 2 runs (174 to 175 atoms): 801 to 995 s each on 16 vCPUs (AMD EPYC, Intel Xeon)."]}